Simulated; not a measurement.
{"formula": "CaCrF6", "space_group": "Fm-3m", "property": "relaxed structure and formation energy", "method": {"name": "r²SCAN+U (U = 1 eV on Cr)", "program": "dft", "known_error": "On oxides and halides with a U in our tests, it missed measured formation enthalpies by 0.03 eV per atom and volumes by 1% on average. Its competing phases and elements may have used any of our builds. Put on one zero, their energies agreed within 0.13 meV per atom in nine of ten, but about one magnetic run in fifty ended in another state."}, "notes": ["A learned potential took the relaxation's first steps, and DFT finished it. No distortion of lower symmetry was looked for, except any that an order of spins or orbitals brings, so the crystal may be unstable against one.", "The hull is built from a list of measured and predicted phases of these elements, in the same method. Most of those were relaxed by a learned potential and then loosely by DFT, which in a few left the potential's cell as it was.", "The energies of the metals with a U, and of O₂, F₂ and Cl₂, each have a shift that is fitted to measured formation enthalpies.", "In our tests on fluorides of Cr and Co, the method favoured the metal's higher valence by about 0.2 eV per metal atom, which bears on the energy above the hull.", "The formation energy is relative to fcc Ca, Cr's fitted energy and F₂'s fitted energy.", "In our tests on five chlorides and bromides, the gap in r²SCAN with a U was up to 1.5 eV too narrow. We have tested no fluoride, whose gap may be several eV too narrow.", "r²SCAN+U can choose the wrong magnetic order, or give one to a crystal that really has none."], "caution": "Some of these results are doubtful; see the notes after them.", "structure": {"cell": {"a": 8.139}, "sites": [["Ca", "4a", 0, 0, 0], ["Cr", "4b", 0.5, 0.5, 0.5], ["F", "24e", 0.276, 0, 0]], "relaxed_in": "r²SCAN+U (U = 1 eV on Cr)", "before_relaxation": {"source": "a calculated one from the Alexandria database", "space_group": "Fm-3m", "cell": {"a": 8.246}, "sites": [["Ca", "4a", 0, 0, 0], ["Cr", "4b", 0.5, 0.5, 0.5], ["F", "24e", 0.2748, 0, 0]]}}, "values": {"formation_energy_eV_per_atom": -3.261, "energy_above_hull_meV_per_atom": 9, "band_gap_eV": 1.06, "gap_is_direct": false, "least_direct_gap_eV": 1.22, "density_g_per_cm3": 2.54, "volume_Å3_per_atom": 16.85, "magnetic_order": "ferromagnetic", "kind_of_order_is_decided_in_this_method": false, "net_moment_μB_per_formula_unit": 2.0, "dimensions_of_bonding": 3, "is_polar": false, "nearest_neighbours_Å": {"Cr–F": 1.82, "Ca–F": 2.25}, "neighbours": {"Ca": "6 F at 2.25 Å [CaF₆ octahedron]", "Cr": "6 F at 1.82 Å [CrF₆ octahedron]", "F": "1 Cr at 1.82 Å and 1 Ca at 2.25 Å"}, "lowest_mixture_of_other_formulas": [{"formula": "CaCr2F10", "space_group": "C2", "share_of_atoms": 0.542, "formation_energy_eV_per_atom": -3.003, "structure_is_from": "the Materials Project"}, {"formula": "Ca2CrF8", "space_group": "C2/m", "share_of_atoms": 0.458, "formation_energy_eV_per_atom": -3.542, "structure_is_by_analogy": true}], "energy_above_that_mixture_meV_per_atom": -12}, "measured": ["Measured on CaCrF6 (R-3): volume 14.54 Å³/atom (diffraction)."], "notes_on_the_results": {"notes": ["The lowest orders that were compared lie within 1 meV per magnetic atom of each other, so in this method the crystal would order only below about 10 K, if at all, unless other pairs of spins couple more strongly.", "Through its 6 F, Ca shares corners with 6 Cr. Through its 6 F, Cr shares corners with 6 Ca.", "The crystal lies 9 meV per atom above another structure of this formula, a measured one (COD 1525280) in space group R-3. That structure has a formation energy of −3.270 eV per atom and 14.3 Å³ per atom, and is listed with 8 atoms in its primitive cell. On its own mesh of k-points, that structure's gap is 1.1 eV in r²SCAN+U (a full calculation may find another magnetic order, and a gap that differs by about 1 eV).", "The magnetic order is undecided, since the lowest states are too close to rank with confidence.", "The gap depends on the order: in r²SCAN+U and on the same k-points, another state, with opposed spins and no net moment, has a gap that is 0.12 eV wider.", "Occupations of the d shells' natural orbitals, out of 1 for each spin, with U = 1 eV on Cr: Cr, majority 0.96 × 2, 0.32 × 2, 0.27 and minority 0.28 × 2, 0.19, 0.15 × 2.", "The electrons with a U may settle in several states, and this is the lowest that a search found in this cell. The orbitals with a U have less symmetry than the starting structure, and the atoms were free to follow.", "The band gap is indirect, from X to Γ. Both edges of the gap belong to the majority spin. The least direct gap within one spin lies at X."]}, "run_times": {"relaxation_and_ground_state": ["The learned potential PET-OMat, first guess at the structure, which DFT may not use (8 atoms): 11 s on 4 vCPUs (AMD EPYC).", "r²SCAN+U single point, 2 runs (8 atoms): 4 s (50 k-points, light settings) and 6 s (4×4×4 k-mesh, spin-polarised) on 4 vCPUs (AMD EPYC).", "r²SCAN+U search for the lowest filling of the orbitals, 2 runs (8 atoms, 16 k-points, spin-polarised, light settings): 4 to 44 s each on 4 vCPUs (AMD EPYC).", "r²SCAN+U single point, 9 runs (spin-polarised): from 4 s (8 atoms, 50 k-points, light settings) to 12 s (16 atoms, 32 k-points, light settings) on 4 vCPUs (AMD EPYC), summing to 64 s.", "r²SCAN+U relaxation, 2 runs (8 atoms, 4×4×4 k-mesh, spin-polarised, 5 steps): 13 to 14 s each on 4 vCPUs (AMD EPYC).", "r²SCAN+U relaxation, 3 runs (spin-polarised, 2 steps): from 8 s (8 atoms, 432 k-points) to 23 s (16 atoms, 216 k-points) on 16 vCPUs (AMD EPYC), summing to 40 s.", "r²SCAN+U single point with band energies (8 atoms, 432 k-points, bands at 60 k-points, spin-polarised): 10 s on 16 vCPUs (AMD EPYC).", "r²SCAN+U single point with band energies (8 atoms, 432 k-points, bands at 30 k-points, spin-polarised): 17 s on 4 vCPUs (AMD EPYC).", "Together these used 25 vCPU-minutes."]}}